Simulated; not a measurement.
{"formula": "AgNi(SO4)F", "space_group": "P-1", "property": "refractive index and optical absorption", "method": {"name": "r²SCAN+U by independent particles, moved to HSE06's gap, without excitons, local fields, phonons or spin–orbit coupling", "program": "dft", "known_error": "We have no test on magnets, and in our tests on 54 other crystals with direct gaps over 1.2 eV, it missed the refractive index measured below the gap by 3% on average."}, "notes": ["In a magnet one shift for all transitions is crude, and those within an ion's own shell, which colour many such crystals, are missing.", "The onsets share the error of HSE06's gap. In our tests on 44 magnetic insulators of 3d metals, HSE06 missed the measured gap, mostly an edge of absorption, by 0.7 eV on average, and was usually too wide.", "The remaining notes are on the crystal's structure and ground state.", "In our tests on oxides of divalent Mn or Ni, the gap in r²SCAN with a U was mostly too narrow, by up to 1.8 eV.", "r²SCAN+U can choose the wrong magnetic order, or give one to a crystal that really has none."], "structure": {"cell": {"a": 5.439, "b": 5.538, "c": 7.182, "alpha": 107.72, "beta": 102.85, "gamma": 104.92}, "sites": [["Ag", "2i", 0.3445, 0.6619, 0.2089], ["Ni", "1a", 0, 0, 0], ["Ni", "1b", 0, 0, 0.5], ["S", "2i", 0.3113, 0.6831, 0.7311], ["O", "2i", 0.1115, 0.6871, 0.8428], ["O", "2i", 0.2445, 0.4072, 0.5788], ["O", "2i", 0.3192, 0.8771, 0.6254], ["O", "2i", 0.4185, 0.2395, 0.1154], ["F", "2i", -0.041, 0.1156, 0.7701]], "relaxed_in": "r²SCAN+U (U = 2.4 eV on Ni)", "starting_structure": "a calculated one from the Open Quantum Materials Database"}, "values": {"refractive_index_at_long_wavelengths": 1.73, "electronic_permittivity": 2.99, "refractive_index_at_589_nm": 1.75, "refractive_index_at_589_nm_by_polarisation": {"nearly perpendicular to the ab plane": 1.74, "at 27° from a": 1.74, "at 14° from b": 1.76}, "birefringence_at_long_wavelengths": 0.025, "birefringence_at_589_nm": 0.028, "abbe_number": 59, "onset_of_direct_absorption_at_1_per_μm_eV": 4.93, "onset_above_band_gap_eV": 0.12, "onset_of_direct_absorption_at_10_per_μm_eV": 6.5, "direct_absorption_at_589_nm_per_μm": 0, "efficiency_of_an_ideal_solar_cell_0.5_μm_thick_by_direct_absorption_percent": 0.0}, "ground_state": {"method": "r²SCAN+U", "program": "dft", "energy_above_hull_meV_per_atom": 19, "magnetic_order": "antiferromagnetic"}, "notes_on_the_results": {"notes": ["Every transition is moved up by 1.46 eV, which makes the least direct gap 4.88 eV, as in HSE06. The band gap in HSE06 is 4.82 eV, and without phonons nothing is absorbed between the two.", "The transition across r²SCAN+U's least direct gap is forbidden or nearly so: its Kane energy 2|p|²/m is under 0.01 eV. The first transition at that point whose mean Kane energy is 1 eV or more lies 2.79 eV higher.", "Some polarisation reaches 1 per μm at 4.91 eV, and at 5.30 eV all of them do, a spread of 0.39 eV. The first polarisation lies at 3° from b and the last along c, 73° apart.", "Up to 12 eV, the mean ε₂, smoothed by 0.1 eV, has a peak of 3.4 at 10.6 eV."]}, "run_times": {"this_property": ["HSE06 single point with band energies (32 atoms, 18 k-points, bands at 10 k-points, spin-polarised): 96 s on 16 vCPUs (AMD EPYC).", "r²SCAN+U single point with independent-particle optics (32 atoms, 120 k-points, 254 bands, k·p interpolation between the k-points, spin-polarised): 3.7 min on 16 vCPUs (AMD EPYC).", "r²SCAN+U single point with independent-particle optics (32 atoms, 120 k-points, 1 k-point for the optics, 68 empty bands, spin-polarised): 1.8 min on 16 vCPUs (AMD EPYC).", "Together these used 1.9 vCPU-hours."]}}